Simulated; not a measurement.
{"formula": "Mg2In3Bi2", "space_group": "C2/m", "property": "optical response and colour of a metal", "method": {"name": "r²SCAN+rVV10", "program": "dft", "known_error": "In our tests on 21 metals, its reflectance near 633 nm missed the measured one by 4 percentage points in the median, but by 19 to 28 in copper, TiN and AuAl₂, and in an earlier test by 38 in VN."}, "notes": ["The spectrum is that of independent particles, without local fields or spin–orbit coupling. The free electrons' damping isn't calculated, but taken as 0.1 eV. The transitions between bands are smeared by 0.1 eV, and their lifetimes, which would smooth peaks and dips, are left out.", "A reflectance is a flat surface's at normal incidence, and the colour is that of its mirror reflection in daylight. They and ε are means over polarisations. The film is free-standing and has that mean ε, and the sunlight is AM1.5G. The sphere is far smaller than the wavelength, and a value for a range is a mean over photon energy. The dip is the lowest clear local minimum from 390 to 750 nm, and its place is only rough.", "The lowest plasmon is taken as the first energy at which ε₁ rises through zero with an ε₂ under 2, or under 5 if that zero is sharp. The strongest peak of energy loss can lie far higher. Over 8 eV ε₁ often grazes zero, so the plasmon can be many eV wide, and another zero could have counted. Its energy hasn't been tested against measurement."], "structure": {"cell": {"a": 12.187, "b": 4.465, "c": 6.993, "beta": 99.66}, "sites": [["Mg", "4i", 0.1385, 0, 0.4177], ["In", "2a", 0, 0, 0], ["In", "4i", 0.3107, 0, 0.8496], ["Bi", "4i", 0.387, 0, 0.3002]], "relaxed_in": "r²SCAN+rVV10", "starting_structure": "a calculated one from the Alexandria database"}, "values": {"unscreened_plasma_energy_of_free_electrons_eV": 4.85, "least_unscreened_plasma_energy_over_polarisations_eV": 4.14, "polarisation_of_plasmon_and_onset": "in the direction in which the crystal conducts best", "lowest_plasmon_eV": 11.4, "interband_onset_eV": null, "reflectance_percent": {"450 nm": 75, "550 nm": 72, "633 nm": 68, "650 nm": 69}, "permittivity_at_633_nm": {"ε1": -12, "ε2": 36}, "dip_in_reflectance": {"wavelength_nm": 630, "reflectance_percent": 68}, "interband_ε2": {"0.5 eV": 66, "0.75 eV": 78, "1 eV": 71, "1.25 eV": 51, "1.5 eV": 48, "2 eV": 35, "3 eV": 15, "5 eV": 2.8}, "plasmonic_quality_−ε1/ε2_at_633_nm": 0.33, "colour_CIELAB": {"L*": 88, "a*": -1, "b*": -3, "C*": 3}, "sunlight_absorbed_by_an_opaque_piece_percent": 28, "daylight_through_a_10_nm_film_percent": 11, "width_of_hyperbolic_range_eV": 0.0, "absorption_of_a_small_sphere_in_water_um2_per_um3": {"400 to 700 nm": 7.9, "700 to 1350 nm": 2.8}, "mean_interband_ε2_from_800_to_2500_nm": 63}, "ground_state": {"method": "r²SCAN+rVV10", "program": "dft", "energy_above_hull_meV_per_atom": 115, "magnetic_order": "none"}, "notes_on_the_results": {"notes": ["The free electrons' plasma energy is 4.85 eV (5.3 at 44° from a, 5.1 along b and 4.1 at 35° from c). The plasmon is given for light polarised in the direction in which the crystal conducts best. With the transitions between bands, the lowest plasmon lies at 11.40 eV, where that polarisation's ε₁ rises through zero and ε₂, with the free electrons' part, is 0.25.", "For light polarised in the direction in which the crystal conducts best, the ε₂ of the transitions between bands is already over 1 at 0.3 eV, the lowest energy that is looked at, so no onset is given. A clear window, in which it stays under 1 just above the plasmon, is looked for only where the plasmon lies under 5 eV.", "At 633 nm, depending on the polarisation, the reflectance runs from 66 to 72%, a contrast of 6 points.", "The absorption of a small sphere of it in water has no strong, clear peak between 0.5 and 5 eV, but rises to 92 μm² per μm³ by 5 eV. The sphere's plasmon needs ε₁ near −3.5 and a small ε₂.", "From 0.52 eV to 1.02 eV, ε₁ is negative for one polarisation and positive for another. But to count as hyperbolic it has to be larger in size than ε₂ in both, and no such range is 0.05 eV wide. Within that stretch it comes nearest at 0.87 eV, where ε is −28 + 90i at 35° from a and 25 + 78i at 26° from c."]}, "run_times": {"this_property": ["r²SCAN+rVV10 single point with independent-particle optics (7 atoms, 360 k-points, 180-point k-mesh for the optics, 98 bands, k·p interpolation between the k-points): 39 s on 16 vCPUs (AMD EPYC)."]}}